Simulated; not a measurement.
{"formula": "BaAg2InGa", "space_group": "Imm2", "property": "plasma frequency and Fermi velocity", "method": {"name": "r²SCAN", "program": "The DFT code and BoltzTraP2 26.3.1", "known_error": "In our tests on 28 metals, its plasma frequencies missed the measured ones by 13% in the median and were mostly too high, most of all in the magnets Fe and FeSn, at 1.7 and 2.6 times the measured."}, "notes": ["BoltzTraP2 interpolated the bands from 258 irreducible k-points. The sums over the Fermi surface are at 300 K, without spin–orbit coupling. The plasma frequency is Drude's, unscreened. All electrons are taken to have one mean free path λ, which isn't calculated. Correlations that make electrons heavier are left out."], "structure": {"cell": {"a": 4.701, "b": 4.747, "c": 11.271}, "sites": [["Ba", "2a", 0, 0, 0], ["Ag", "2a", 0, 0, 0.3853], ["Ag", "2b", 0, 0.5, 0.735], ["In", "2b", 0, 0.5, 0.2496], ["Ga", "2a", 0, 0, 0.6208]], "relaxed_in": "r²SCAN", "starting_structure": "a calculated one from the Alexandria database"}, "values": {"plasma_frequency_eV": 4.26, "rms_fermi_velocity_1e5_m_per_s": 6.95, "resistivity_times_mean_free_path_1e-16_ohm_m2": 20.2, "lowest_plasma_frequency_eV": 3.94, "highest_plasma_frequency_eV": 4.51, "resistivity_times_mean_free_path_along_best_axis_1e-16_ohm_m2": 17.3, "resistivity_times_mean_free_path_along_worst_axis_1e-16_ohm_m2": 22.4}, "ground_state": {"method": "r²SCAN", "program": "dft", "energy_above_hull_meV_per_atom": 17, "magnetic_order": "none"}, "notes_on_the_results": {"notes": ["The plasma frequency is 4.51 eV along b, 4.32 along c and 3.94 along a, with a root mean square of 4.26. On their own k-mesh, these sums have 0.36 states per eV and atom at the Fermi level.", "The resistivity times λ is 17.3 × 10⁻¹⁶ Ω m² along b, 21.8 along c and 22.4 along a, with a harmonic mean of 20.2."]}, "run_times": {"this_property": ["r²SCAN single point with band energies, 2 runs (5 atoms, 432 k-points): 28 s (bands at 110 k-points) and 43 s (bands at 258 k-points) on 4 vCPUs (AMD EPYC).", "r²SCAN single point with band energies (5 atoms, 432 k-points, bands at 320 k-points): 21 s on 16 vCPUs (AMD EPYC).", "BoltzTraP2, band interpolation and Boltzmann transport, 2 runs (5 atoms, 4 bands): 7 s (258 irreducible k-points) and 11 s (110 irreducible k-points) on 4 vCPUs (AMD EPYC).", "Together these used 12 vCPU-minutes."]}}